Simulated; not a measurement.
{"formula": "CsPbAsO4", "space_group": "P2_1/m", "property": "point defect", "of": {"defect": "Bi on Pb's site"}, "method": {"name": "r²SCAN supercell at one k-point, searched from several starting structures in PBEsol, corrected for its size, and set against HSE06's band edges", "program": "VASP 6.6.1, with our DFT code for the band edges and the permittivity, and pydefect 0.10.1 for the correction"}, "notes": ["Charges from +1 to −3 were calculated, in a supercell of 56 atoms whose images lie 10.3 Å apart. There, at one mean-value k-point, away from Γ, VASP relaxed 18 defect structures with PBEsol, and then, with r²SCAN, the best at each charge that the defect held. A relaxation stops, often at its first step in the second functional, once it is predicted to gain under 4 meV more in the first or 8 meV in the second, and that gain is counted. One that runs out of steps may have up to 50 meV left. The size correction (after Kumagai and Oba) uses a static permittivity of 6.4 to 10.9 by axis.", "The band edges are HSE06's, by our DFT code, 4.7 eV apart. Aligned by the mean electrostatic potential, HSE06's valence-band top lies 0.54 eV below r²SCAN's, and its conduction-band bottom 0.23 eV above r²SCAN's, whose gap is 3.97 eV with the supercell's settings. These values leave out spin–orbit coupling, which narrows the ground state's gap by 0.23 eV. Unless it is said below, a deep level stays put while those edges move, so its depth changes by that edge's shift.", "Only the nearest neighbours are listed, so longer bonds may be left out.", "The remaining notes are on the crystal's structure and ground state.", "The gap in r²SCAN is typically 20 to 30% too narrow, by our tests.", "With spin–orbit coupling a gap in r²SCAN is usually too narrow, so it needn't be nearer the real one than the gap without."], "caution": "Some of these results are doubtful; see the notes after them.", "structure": {"cell": {"a": 6.554, "b": 6.004, "c": 8.106, "beta": 111.72}, "sites": [["Cs", "2e", 0.1963, 0.25, 0.4604], ["Pb", "2e", 0.2837, 0.25, 0.9967], ["As", "2e", 0.7668, 0.25, 0.8188], ["O", "2e", 0.9143, 0.25, 0.6882], ["O", "2e", 0.9483, 0.25, 0.0346], ["O", "4f", 0.3977, 0.5214, 0.2165]], "relaxed_in": "r²SCAN", "starting_structure": "a calculated one from the Alexandria database"}, "values": {"stable_charges": null, "transition_levels": null, "formation_energy_with_fermi_level_at_valence_band_top_eV": null, "formation_energy_with_fermi_level_in_mid_gap_eV": null}, "ground_state": {"method": "r²SCAN", "program": "our DFT code", "energy_above_hull_meV_per_atom": 18, "magnetic_order": "none"}, "notes_on_the_results": {"notes": ["The defect's levels aren't settled, since at a charge of −3 the whole cell rearranged. Started from the same rearrangement, the perfect supercell gains nothing that matters in PBEsol, so the rearrangement is the defect's own, and reaches too far for this cell.", "The study goes on without counting those runs of the defect, so none of the numbers below is settled. That leaves no calculated state at a charge of −3, though one there may be stable. It may lie far lower, so any formation energy below may be far too high, and any charge beyond those that were calculated is a guess. As the Fermi level rises through the gap, the defect's charge goes from +1 to −1, then −2. (+1/−1) lies 3.63 eV above the valence-band top and 1.10 eV below the conduction-band bottom. It takes more than one electron at once, but there the charge 0 lies 0.05 eV higher, so near that a negative U isn't shown. (−1/−2) lies 4.12 eV above the valence-band top and 0.61 eV below the conduction-band bottom. A missing state could only deepen the donor level.", "At a charge of +1, it has 4 O at 2.24 to 2.52 Å, where Pb had 4 O at 2.32 to 2.76 Å, and 3 O atoms have moved 0.7 to 0.8 Å towards the defect's site. At a charge of −1, it has 2 O at 2.24 Å, where Pb had 4 O at 2.32 to 2.76 Å (of which 2 O are now 3.84 Å away), and lies 0.9 Å off the site. At a charge of −2, with one unpaired electron and 53% of the atoms' spin on one Bi, it has 2 O at 2.32 to 2.54 Å, where Pb had 4 O at 2.32 to 2.76 Å (of which 2 O are now 3.82 to 3.95 Å away), and lies 1.1 Å off the site.", "Formation energy, not settled: 0.19 eV with the Fermi level in mid-gap (−2.17 eV at the valence-band top and −0.26 eV at the conduction-band bottom), under the conditions of growth that favour the defect most, with chemical potentials, counted from the elements at 0 K, of −0.07 eV for Bi and −0.59 eV for Pb, in equilibrium with solid Cs₃AsO₄ from the Materials Project, solid Bi₂₄O₃₃(AsO₄)₂ (structure by analogy), solid BiAsO₃ (structure by analogy) and solid Cs₃Bi(AsO₄)₂ from Alexandria. Where the energy is below zero, the defect would form until it had moved the Fermi level.", "At a charge of −1 the defect can capture a hole from the valence-band top, which frees 3.58 eV. Its luminescence isn't settled, since its levels aren't, so these numbers are only for information. The atoms then move, by 16.5 amu^½ Å in mass-weighted distance, and give 0.96 eV to phonons, so the emission peaks at 2.62 eV. Of that relaxation, 0.35 eV is the correction for the cell's size, mostly for the ions' polarisation beyond it. The motion and its forces are only those within the cell. By the forces that set off that motion, the phonons' mean energy is 39 meV, and so the Huang–Rhys factor is 25. That makes the band 0.45 eV wide at half its height in the cold, and 0.57 eV at 300 K. The two states' parabolas cross 1.8 eV up, which is the classical barrier to capture without light. Any error in HSE06's gap passes into these energies. This capture is at the level (0/−1), 3.58 eV above the valence-band top and 1.15 eV below the conduction-band bottom. That isn't among the levels above, since the state at a charge of 0 misses being stable by 0.05 eV where it comes nearest. In that state, with one unpaired electron and 74% of the atoms' spin on one Bi, it has 3 O at 2.24 to 2.37 Å, where Pb had 4 O at 2.32 to 2.76 Å (of which 1 O is now 3.37 Å away), and lies 0.5 Å off the site.", "At a charge of −3 at least one starting structure didn't settle, or rearranged the whole cell, and is left out. Spin–orbit coupling is left out, and could move a level in the 6p shell of Bi by half an eV or more, though hardly one in its 6s shell.", "These further numbers aren't settled. A state at a charge of −3 isn't counted, since the whole cell rearranged. If it is counted, then by r²SCAN's own states, at +1, 0, −1, −2 and −3, (−1/−3) lies 0.67 eV below the conduction-band bottom.", "The remaining notes are on the crystal's structure and ground state.", "The crystal lies 18 meV per atom above another structure of this formula, one built by analogy with a form of CsPbPO₄, in space group Pnma."], "on_the_method": {"known_error": "Twenty donors' levels were 0.15 eV from measured ones on average, but the seven deeper than 0.1 eV were 0.4 off and the worst 1.4; formation energies were 0.5 eV off for Schottky and Frenkel pairs, nearly all in halides, and a like calculation of neutral oxygen vacancies was 0.8 eV off."}}, "run_times": {"this_property": ["Our DFT code, r²SCAN single point (14 atoms, 36 k-points): 9 s on 4 vCPUs (Intel Xeon).", "Our DFT code, HSE06 single point with band energies (14 atoms, 3×3×3 k-mesh, bands at 4 k-points): 77 s on 16 vCPUs (Intel Xeon).", "Our DFT code, r²SCAN single point with band energies (14 atoms, 80 k-points, bands at 4 k-points): 16 s on 4 vCPUs (Intel Xeon).", "Our DFT code, r²SCAN DFPT Γ-point phonons, permittivity and Born charges with their ground state (14 atoms, 36 k-points, further k-points of its own for the field's response): 56 s on 16 vCPUs (Intel Xeon).", "pydefect, finite-size charge corrections, 20 runs: 2 to 3 s each on 4 vCPUs, summing to 46 s.", "Its runs, timed or not, include those on the perfect crystal, and any on an element, but not those behind its hull of competing phases."]}}